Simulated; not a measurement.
{"formula": "Ba3GeS5", "space_group": "I4/mcm", "property": "spin–orbit splittings at the band edges", "method": {"name": "r²SCAN with spin–orbit coupling", "program": "dft", "known_error": "In our tests on 11 semiconductors with no atom heavier than tellurium, r²SCAN's split-off energies were typically 5% under the measured ones (in Carrier and Wei, arXiv:cond-mat/0403409), while its gaps are usually too narrow, and its spin splittings have had only one test against measurement (Sakano et al., arXiv:1205.3005)."}, "notes": ["The bands, and so the gap, were made self-consistent with spin–orbit coupling, with no atom moved.", "The crystal has an inversion, which with time reversal keeps every level twofold, so no band's spins are split.", "Coordinates of k are in the reciprocal axes of the conventional cell.", "The remaining notes are on the crystal's structure and ground state.", "The gap in r²SCAN+rVV10 is typically 20 to 30% too narrow, by our tests."], "structure": {"cell": {"a": 8.416, "c": 13.759}, "sites": [["Ba", "4a", 0, 0, 0.25], ["Ba", "8h", 0.1638, 0.6638, 0], ["Ge", "4b", 0, 0.5, 0.25], ["S", "4c", 0, 0, 0], ["S", "16l", 0.1453, 0.6453, 0.3482]], "relaxed_in": "r²SCAN+rVV10", "starting_structure": "a calculated one from the Alexandria database"}, "values": {"r²SCAN_gap_without_the_coupling_eV": 2.12, "r²SCAN_gap_with_the_coupling_eV": 2.12, "valence_top_at": "zone-boundary point k = (0, 0, 1)", "conduction_bottom_at": "zone-boundary point k = (0, 0, 1)", "valence_spin_splitting_meV": 0, "valence_spin_splitting_coefficient_α_eV_Å": 0, "conduction_spin_splitting_meV": 0, "conduction_spin_splitting_coefficient_α_eV_Å": 0}, "measured": ["Measured on Ba3GeS5 (orthorhombic, Pnma): band gap 3.0 eV (single crystal)."], "ground_state": {"method": "r²SCAN+rVV10", "program": "dft", "energy_above_hull_meV_per_atom": 18, "magnetic_order": "none"}, "notes_on_the_results": {"notes": ["Without the coupling, neither edge is a threefold level that lies clear of the other bands, so no split-off energy is given.", "The remaining notes are on the crystal's structure and ground state.", "The crystal lies 18 meV per atom above another structure of this formula, a measured one (COD 1562237) in space group Pnma."]}, "run_times": {"this_property": ["r²SCAN single point, 2 runs (18 atoms): 10 s (3×3×3 k-mesh) and 13 s (75 k-points) on 4 vCPUs (AMD EPYC).", "r²SCAN single point with band energies (18 atoms, 3×3×3 k-mesh, bands at 38 k-points): 9 s on 16 vCPUs (AMD EPYC).", "r²SCAN single point with band energies (18 atoms, 3×3×3 k-mesh, bands at 11 k-points): 18 s on 4 vCPUs (Intel Xeon).", "r²SCAN+SOC single point with band energies (18 atoms, 3×3×3 k-mesh, with a search for the band edges over many further k-points): 19 s on 16 vCPUs (AMD EPYC).", "Together these used 10 vCPU-minutes."]}}